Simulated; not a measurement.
{"formula": "NpO2Br", "space_group": "P2_1/m", "property": "orbital make-up of the electronic states", "method": {"name": "r²SCAN+rVV10, with Löwdin's projections of the states", "program": "our DFT code", "known_error": "In our tests on 61 crystals, our DFT code and VASP agreed within 0.05 eV on a centre and 1 point on a share nine times in ten, but another choice of orbitals often changes a share by 10 to 60% of itself, and typically moves a centre by 0.1 eV, or by 0.3 for an early metal's d and 0.7 for a metal's p."}, "notes": ["Our DFT code projects the states on free atoms' orbitals, made orthogonal by Löwdin's method, and our own script averages over energy, so counts and shares are approximate.", "A shell's centre is the mean energy of the middle 80% of its filled states, over all its element's atoms, and its marks are the means around their 10% and 90% points. Its count includes its share of the bonds, so a formally empty shell has one too.", "What a shell has below the lowest energy that is counted, as in the 2s bands of N, O and F, is left out, so its count can be short.", "Energies are from the valence-band top, and states are counted down to −12 eV. A shell may have gaps between its marks, so its centre is a mean and needn't be a level. Weight in a distant band can pull a mark far out, and the centre too.", "In reality the 5f states of Np are much changed by spin–orbit coupling and by correlation, which are left out, so their figures are only a rough guide.", "The shares of the highest filled and the lowest empty state are means over any states that are degenerate with them. Those within 0.3 eV can differ, since a flatter band nearby can outweigh that state.", "The rest of the states lies in shells that aren't named, such as most elements' outer s, or in no orbital, as between the atoms. Most metals' empty p shells aren't projected on, so their neighbours' counts and shares take in part of that weight.", "The d shell of Np is wide enough to take in part of the neighbours' states, so its weight in the filled states can be too high.", "These states are calculated without spin–orbit coupling, which would split Br 4p.", "The remaining notes are on the crystal's structure and ground state.", "A partly filled 5f shell has several states in r²SCAN, and a calculation can end in one that is up to 0.1 eV per atom above the lowest, with another gap and another ranking of the magnetic orders. An order of the 5f electrons can distort a crystal far more here than it really does: in our tests it strained a cubic one by 3.5%.", "The ground state's moments on neptunium are the spins alone, without the orbital moments that spin–orbit coupling brings. The real moments on neptunium, and their order, may be quite different, or they may vanish.", "r²SCAN puts the filled 5f levels of neptunium too high and the empty ones too low, so the real gap may be much wider than r²SCAN's, as it was by 1.5 to 2 eV in our tests of three dioxides.", "With spin–orbit coupling a gap in r²SCAN+rVV10 is usually too narrow, so it needn't be nearer the real one than the gap without.", "r²SCAN+rVV10 can choose the wrong magnetic order, or give one to a crystal that really has none."], "structure": {"cell": {"a": 4.085, "b": 3.947, "c": 10.267, "beta": 101.03}, "sites": [["Np", "2e", 0.0485, 0.25, 0.1566], ["O", "2e", 0.0005, 0.25, 0.9271], ["O", "2e", 0.5545, 0.25, 0.1582], ["Br", "2e", 0.81, 0.25, 0.629]], "relaxed_in": "r²SCAN+rVV10", "starting_structure": "a guess, made by putting other elements into another crystal's structure, and relaxing or resizing it with learned potentials"}, "values": {"filled_shells": {"Np 6d": {"electrons_per_atom": 1.5, "centre_eV": -3.95, "lower_mark_eV": -5.2, "upper_mark_eV": -1.8}, "Np 5f": {"electrons_per_atom": 3.6, "centre_eV": -1.5, "lower_mark_eV": -3.9, "upper_mark_eV": -0.1}, "O 2p": {"electrons_per_atom": 4.5, "centre_eV": -3.45, "lower_mark_eV": -5.0, "upper_mark_eV": -1.8}, "Br 4p": {"electrons_per_atom": 5.2, "centre_eV": -1.45, "lower_mark_eV": -2.6, "upper_mark_eV": -0.6}}, "shares_within_0.3_eV_of_the_valence_band_top_percent": {"Np 5f": 71, "Br 4p": 17, "O 2p": 10, "Np 6d": 1, "the rest": 1}, "shares_within_0.3_eV_of_the_conduction_band_bottom_percent": {"Np 5f": 88, "O 2p": 5, "Br 4p": 3, "Np 6d": 2, "the rest": 2}, "shares_of_the_highest_filled_state_percent": {"Np 5f": 57, "Br 4p": 34, "O 2p": 7, "the rest": 1}, "shares_of_the_lowest_empty_state_percent": {"Np 5f": 95, "O 2p": 3, "Np 6d": 2, "the rest": 1}}, "ground_state": {"method": "r²SCAN+rVV10", "program": "our DFT code", "energy_above_hull_meV_per_atom": 60, "magnetic_order": "antiferromagnetic"}, "notes_on_the_results": {"notes": ["The remaining notes are on the crystal's structure and ground state.", "The crystal's relaxation began in space group Cmcm with 8 atoms in the primitive cell, and didn't keep that symmetry."]}, "run_times": {"this_property": ["Our DFT code, r²SCAN+rVV10 single point with density of states (16 atoms, 75 k-points, 600-point k-mesh for the density of states, spin-polarised): 2.0 min on 16 vCPUs (Intel Xeon)."]}}